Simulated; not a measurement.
{"material": "Cu(001) on Si-ended CoSi(111) (FeSi structure)", "family": "metal films on silicides and a germanide", "design": {"metal": "Cu(001)", "substrate": "CoSi(111):Si"}, "interface": "Cu(001) on Si-ended CoSi(111) (FeSi structure)", "metal_structure": "fcc", "model": "A clean film on a clean face, at 0 K. It is strained to a common cell with at least six of its atoms to a layer, and never to a smaller one or a multiple of that, even where the two lattices match, so it usually meets the face at many different sites. The work of adhesion is the work to part them, or twice the metal's surface energy if that is less. The contact angle follows from it by the Young–Dupré equation.", "method": "r²SCAN+rVV10 with PAW at 450 eV, in the DFT code. The learned potential PET-MAD searched for the face's reconstruction and the film's placing, and DFT relaxed the lowest that it found, with the ceramic's lower half held and the film's outer layers rigid. There is no dipole correction. Each material's crystal and surface energy, and an insulator's band edges, were calculated once beforehand, and aren't among this design's timed runs.", "check_against_measurements": {"summary": "No measurement of wetting was found for these crystals, so the values are unchecked. On insulating oxides and halides, the same method's changes were 0.73 J/m² off, against 0.84 for predicting none.", "properties": {}}, "warnings": ["This face's ending names its highest atoms, or an ionic crystal's highest cation, which needn't make up its whole outer plane."], "caution": "Some of these results are doubtful; see the notes after them.", "work_of_adhesion_J_per_m2": 3.34, "work_to_part_J_per_m2": 3.34, "work_to_part_before_sides_relax_J_per_m2": 4.07, "work_to_part_by_PET_MAD_J_per_m2": 2.79, "given_back_as_sides_relax_J_per_m2": {"film": 0.57, "ceramic": 0.16}, "contact_angle_degrees": 49, "metal_surface_energy_J_per_m2": 2.02, "ceramic_surface_energy_mean_of_both_faces_J_per_m2": 2.83, "first_layer_above_highest_ceramic_atom_angstrom": 0.98, "first_layer_to_nearest_ceramic_atom": {"Cu–Co": {"least_angstrom": 2.32, "mean_angstrom": 2.51, "film_atoms": 15, "film_atoms_near_the_least": 13, "near_means_within_angstrom": 0.35}, "Cu–Si": {"least_angstrom": 2.26, "mean_angstrom": 2.51, "film_atoms": 15, "film_atoms_near_the_least": 12, "near_means_within_angstrom": 0.35}}, "in_the_top_angstrom_of_a_cell_of_the_bare_face": "1 Si and 3 Co", "area_angstrom2": 99.5, "film_principal_strains": [0.0427, 0.0033], "angle_as_laid_between_film_shortest_in_plane_bond_and_face_shortest_repeat_degrees": 16.1, "k_mesh": [3, 3, 1], "crystals": ["CoSi is indexed in P213, with a = 4.376 Å, as DFT relaxed it. It started from the Crystallography Open Database's entry 1010036, which PET-MAD relaxed first."], "structure_relaxed_by_PET_MAD": {"cell_angstrom": [[-9.282, 5.359, 0.0], [-9.282, -5.359, 0.0], [0.0, 0.0, 27.244]], "elements": ["Co", "Co", "Co", "Si", "Si", "Si", "Si", "Si", "Si", "Si", "Si", "Si", "Co", "Co", "Co", "Co", "Co", "Co", "Co", "Co", "Co", "Si", "Si", "Si", "Co", "Co", "Co", "Si", "Si", "Si", "Si", "Si", "Si", "Si", "Si", "Si", "Co", "Co", "Co", "Co", "Co", "Co", "Co", "Co", "Co", "Si", "Si", "Si", "Co", "Co", "Co", "Si", "Si", "Si", "Si", "Si", "Si", "Si", "Si", "Si", "Co", "Co", "Co", "Co", "Co", "Co", "Co", "Co", "Co", "Si", "Si", "Si", "Co", "Co", "Co", "Si", "Si", "Si", "Si", "Si", "Si", "Si", "Si", "Si", "Co", "Co", "Co", "Co", "Co", "Co", "Co", "Co", "Co", "Si", "Si", "Si", "Cu", "Cu", "Cu", "Cu", "Cu", "Cu", "Cu", "Cu", "Cu", "Cu", "Cu", "Cu", "Cu", "Cu", "Cu", "Cu", "Cu", "Cu", "Cu", "Cu", "Cu", "Cu", "Cu", "Cu", "Cu", "Cu", "Cu", "Cu", "Cu", "Cu", "Cu", "Cu", "Cu", "Cu", "Cu", "Cu", "Cu", "Cu", "Cu", "Cu", "Cu", "Cu", "Cu", "Cu", "Cu", "Cu", "Cu", "Cu", "Cu", "Cu", "Cu", "Cu", "Cu", "Cu", "Cu", "Cu", "Cu", "Cu", "Cu", "Cu"], "positions_angstrom": [[-6.189, 3.572, 5.5], [-9.283, -1.788, 5.5], [-12.378, 3.572, 5.5], [-8.672, 0.265, 5.999], [-2.484, 0.265, 5.999], [-14.86, 0.265, 5.999], [-8.272, 3.075, 5.998], [-11.366, -2.284, 5.998], [-5.178, -2.284, 5.998], [-10.906, 2.016, 5.998], [-4.717, 2.016, 5.998], [-7.812, -3.343, 5.998], [-6.884, 1.392, 6.777], [-9.978, -3.967, 6.777], [-13.072, 1.392, 6.777], [-13.237, -1.299, 6.777], [-7.048, -1.299, 6.777], [-10.142, 4.06, 6.777], [-17.011, -0.096, 6.778], [-10.823, -0.096, 6.778], [-4.635, -0.096, 6.778], [-6.189, 3.572, 7.635], [-9.283, -1.787, 7.635], [-12.377, 3.572, 7.635], [-9.283, 1.786, 7.872], [-3.095, 1.786, 7.872], [-15.471, 1.786, 7.872], [-8.702, 3.917, 8.521], [-11.796, -1.442, 8.521], [-5.608, -1.442, 8.521], [-11.419, 1.223, 8.521], [-5.231, 1.223, 8.521], [-8.325, -4.136, 8.521], [-7.727, 0.217, 8.521], [-1.539, 0.217, 8.521], [-13.915, 0.217, 8.521], [-16.118, -0.372, 9.318], [-9.93, -0.372, 9.318], [-3.742, -0.372, 9.318], [-7.09, 2.304, 9.318], [-10.184, -3.055, 9.318], [-13.278, 2.304, 9.318], [-13.921, -1.934, 9.318], [-7.733, -1.934, 9.318], [-10.827, 3.426, 9.318], [-9.282, 1.786, 10.128], [-3.094, 1.786, 10.128], [-6.188, -3.573, 10.128], [-12.376, 0.0, 10.363], [-6.188, 0.0, 10.363], [0.0, 0.0, 10.363], [-5.618, 2.113, 11.08], [-8.703, -3.253, 11.075], [-11.795, 2.114, 11.075], [-14.5, -0.563, 11.082], [-8.301, -0.55, 11.078], [-2.116, -0.552, 11.083], [-7.743, 3.804, 11.088], [-10.838, -1.564, 11.076], [-4.646, -1.553, 11.068], [-9.942, 3.192, 11.853], [-13.048, -2.189, 11.814], [-6.85, -2.166, 11.837], [-10.157, 0.517, 11.817], [-3.974, 0.512, 11.853], [-16.357, 0.509, 11.838], [-7.742, 1.668, 11.842], [-10.835, -3.71, 11.852], [-13.928, 1.662, 11.811], [-12.373, -0.016, 12.619], [-6.177, 0.023, 12.684], [-9.301, -5.378, 12.696], [-15.478, -1.794, 12.89], [-9.286, -1.784, 12.837], [-3.086, -1.785, 12.864], [-8.695, 0.344, 13.657], [-2.498, 0.306, 13.684], [-14.891, 0.283, 13.647], [-8.312, 3.052, 13.666], [-11.403, -2.343, 13.69], [-5.191, -2.273, 13.575], [-10.844, 2.013, 13.636], [-4.66, 1.996, 13.643], [-7.796, -3.344, 13.64], [-6.868, 1.47, 14.31], [-9.959, -3.928, 14.345], [-13.033, 1.395, 14.242], [-13.288, -1.303, 14.226], [-7.088, -1.25, 14.333], [-10.225, 4.034, 14.398], [-17.0, -0.15, 14.314], [-10.816, -0.13, 14.248], [-4.573, -0.134, 14.361], [-15.269, -1.941, 15.347], [-9.292, -1.679, 15.097], [-3.19, -1.963, 15.219], [-19.994, 4.838, 16.612], [-13.47, 1.439, 16.606], [-22.481, 4.38, 16.555], [-16.909, 3.202, 16.651], [-15.434, 1.897, 15.331], [-15.992, -0.022, 16.531], [-19.437, 2.273, 16.664], [-18.474, -0.003, 16.369], [-17.635, -2.383, 16.125], [-21.952, 2.077, 15.834], [-20.912, -0.066, 16.171], [-10.869, 1.897, 16.097], [-24.272, 1.05, 16.371], [-14.47, 3.935, 16.402], [-17.521, 5.701, 16.214], [-9.622, 1.234, 18.144], [-12.686, 3.125, 18.134], [-12.08, 0.526, 18.289], [-15.886, 4.822, 18.207], [-15.225, 2.242, 18.152], [-14.573, -0.209, 18.36], [-18.391, 4.067, 18.276], [-17.667, 1.472, 18.221], [-17.145, -1.039, 18.285], [-20.935, 3.283, 18.249], [-20.201, 0.769, 18.306], [-19.54, -1.692, 17.978], [-23.346, 2.631, 18.126], [-22.654, 0.204, 18.078], [-25.784, 1.899, 18.144], [-19.883, 4.945, 19.963], [-13.695, 1.373, 19.963], [-22.359, 4.231, 19.963], [-16.789, 3.159, 19.963], [-16.17, 0.658, 19.963], [-15.552, -1.843, 19.963], [-19.264, 2.444, 19.963], [-18.646, -0.056, 19.963], [-18.027, -2.557, 19.963], [-21.74, 1.73, 19.963], [-21.121, -0.771, 19.963], [-11.22, 2.087, 19.963], [-24.215, 1.015, 19.963], [-14.314, 3.874, 19.963], [-17.408, 5.66, 19.963], [-9.673, 1.194, 21.744], [-12.767, 2.98, 21.744], [-12.148, 0.479, 21.744], [-15.861, 4.767, 21.744], [-15.242, 2.266, 21.744], [-14.623, -0.235, 21.744], [-18.336, 4.052, 21.744], [-17.717, 1.551, 21.744], [-17.099, -0.95, 21.744], [-20.812, 3.338, 21.744], [-20.193, 0.837, 21.744], [-19.574, -1.664, 21.744], [-23.287, 2.623, 21.744], [-22.668, 0.122, 21.744], [-25.762, 1.908, 21.744]]}, "structure_relaxed_by_DFT": {"cell_angstrom": [[-9.282, 5.359, 0.0], [-9.282, -5.359, 0.0], [0.0, 0.0, 27.244]], "elements": ["Co", "Co", "Co", "Si", "Si", "Si", "Si", "Si", "Si", "Si", "Si", "Si", "Co", "Co", "Co", "Co", "Co", "Co", "Co", "Co", "Co", "Si", "Si", "Si", "Co", "Co", "Co", "Si", "Si", "Si", "Si", "Si", "Si", "Si", "Si", "Si", "Co", "Co", "Co", "Co", "Co", "Co", "Co", "Co", "Co", "Si", "Si", "Si", "Co", "Co", "Co", "Si", "Si", "Si", "Si", "Si", "Si", "Si", "Si", "Si", "Co", "Co", "Co", "Co", "Co", "Co", "Co", "Co", "Co", "Si", "Si", "Si", "Co", "Co", "Co", "Si", "Si", "Si", "Si", "Si", "Si", "Si", "Si", "Si", "Co", "Co", "Co", "Co", "Co", "Co", "Co", "Co", "Co", "Si", "Si", "Si", "Cu", "Cu", "Cu", "Cu", "Cu", "Cu", "Cu", "Cu", "Cu", "Cu", "Cu", "Cu", "Cu", "Cu", "Cu", "Cu", "Cu", "Cu", "Cu", "Cu", "Cu", "Cu", "Cu", "Cu", "Cu", "Cu", "Cu", "Cu", "Cu", "Cu", "Cu", "Cu", "Cu", "Cu", "Cu", "Cu", "Cu", "Cu", "Cu", "Cu", "Cu", "Cu", "Cu", "Cu", "Cu", "Cu", "Cu", "Cu", "Cu", "Cu", "Cu", "Cu", "Cu", "Cu", "Cu", "Cu", "Cu", "Cu", "Cu", "Cu"], "positions_angstrom": [[-6.189, 3.572, 5.5], [-9.283, -1.788, 5.5], [-12.378, 3.572, 5.5], [-8.672, 0.265, 5.999], [-2.484, 0.265, 5.999], [-14.86, 0.265, 5.999], [-8.272, 3.075, 5.998], [-11.366, -2.284, 5.998], [-5.178, -2.284, 5.998], [-10.906, 2.016, 5.998], [-4.717, 2.016, 5.998], [-7.812, -3.343, 5.998], [-6.884, 1.392, 6.777], [-9.978, -3.967, 6.777], [-13.072, 1.392, 6.777], [-13.237, -1.299, 6.777], [-7.048, -1.299, 6.777], [-10.142, 4.06, 6.777], [-17.011, -0.096, 6.778], [-10.823, -0.096, 6.778], [-4.635, -0.096, 6.778], [-6.189, 3.572, 7.635], [-9.283, -1.787, 7.635], [-12.377, 3.572, 7.635], [-9.283, 1.786, 7.872], [-3.095, 1.786, 7.872], [-15.471, 1.786, 7.872], [-8.702, 3.917, 8.521], [-11.796, -1.442, 8.521], [-5.608, -1.442, 8.521], [-11.419, 1.223, 8.521], [-5.231, 1.223, 8.521], [-8.325, -4.136, 8.521], [-7.727, 0.217, 8.521], [-1.539, 0.217, 8.521], [-13.915, 0.217, 8.521], [-16.118, -0.372, 9.318], [-9.93, -0.372, 9.318], [-3.742, -0.372, 9.318], [-7.09, 2.304, 9.318], [-10.184, -3.055, 9.318], [-13.278, 2.304, 9.318], [-13.921, -1.934, 9.318], [-7.733, -1.934, 9.318], [-10.827, 3.426, 9.318], [-9.282, 1.786, 10.128], [-3.094, 1.786, 10.128], [-6.188, -3.573, 10.128], [-12.376, 0.0, 10.363], [-6.188, 0.0, 10.363], [0.0, 0.0, 10.363], [-5.611, 2.106, 11.077], [-8.701, -3.256, 11.074], [-11.788, 2.112, 11.07], [-14.5, -0.552, 11.075], [-8.299, -0.545, 11.073], [-2.115, -0.545, 11.076], [-7.753, 3.806, 11.08], [-10.846, -1.567, 11.071], [-4.651, -1.552, 11.063], [-9.939, 3.197, 11.858], [-13.047, -2.18, 11.82], [-6.847, -2.157, 11.84], [-10.16, 0.514, 11.821], [-3.978, 0.516, 11.857], [-16.368, 0.512, 11.842], [-7.739, 1.671, 11.846], [-10.838, -3.712, 11.856], [-13.921, 1.657, 11.81], [-12.372, -0.016, 12.611], [-6.18, 0.031, 12.669], [-9.302, -5.375, 12.685], [-15.472, -1.792, 12.878], [-9.297, -1.783, 12.836], [-3.083, -1.778, 12.852], [-8.695, 0.332, 13.644], [-2.502, 0.302, 13.678], [-14.885, 0.286, 13.633], [-8.307, 3.068, 13.654], [-11.4, -2.347, 13.687], [-5.182, -2.257, 13.553], [-10.855, 2.023, 13.635], [-4.675, 2.004, 13.652], [-7.804, -3.338, 13.636], [-6.882, 1.474, 14.303], [-9.965, -3.948, 14.351], [-13.037, 1.394, 14.234], [-13.285, -1.304, 14.221], [-7.074, -1.24, 14.338], [-10.219, 4.038, 14.394], [-16.996, -0.151, 14.316], [-10.823, -0.111, 14.249], [-4.59, -0.121, 14.35], [-15.359, -1.85, 15.294], [-9.278, -1.663, 15.092], [-3.204, -1.959, 15.2], [-19.975, 4.852, 16.588], [-13.482, 1.425, 16.579], [-22.464, 4.376, 16.515], [-16.902, 3.177, 16.623], [-15.411, 1.925, 15.294], [-16.037, 0.082, 16.535], [-19.408, 2.276, 16.634], [-18.507, -0.031, 16.339], [-17.683, -2.409, 16.115], [-21.916, 2.073, 15.804], [-20.935, -0.086, 16.155], [-10.914, 1.905, 16.106], [-24.251, 1.077, 16.319], [-14.489, 3.958, 16.355], [-17.464, 5.688, 16.196], [-9.61, 1.235, 18.095], [-12.686, 3.126, 18.064], [-12.078, 0.525, 18.233], [-15.88, 4.818, 18.155], [-15.221, 2.238, 18.105], [-14.572, -0.222, 18.302], [-18.379, 4.069, 18.228], [-17.668, 1.456, 18.173], [-17.142, -1.05, 18.229], [-20.928, 3.279, 18.19], [-20.197, 0.783, 18.249], [-19.544, -1.69, 17.948], [-23.33, 2.632, 18.075], [-22.655, 0.207, 18.029], [-25.772, 1.893, 18.083], [-19.878, 4.944, 19.882], [-13.69, 1.371, 19.882], [-22.354, 4.229, 19.882], [-16.784, 3.157, 19.882], [-16.166, 0.656, 19.882], [-15.547, -1.844, 19.882], [-19.26, 2.443, 19.882], [-18.641, -0.058, 19.882], [-18.022, -2.559, 19.882], [-21.735, 1.728, 19.882], [-21.116, -0.773, 19.882], [-11.215, 2.086, 19.882], [-24.21, 1.014, 19.882], [-14.309, 3.872, 19.882], [-17.403, 5.658, 19.882], [-9.668, 1.192, 21.662], [-12.762, 2.979, 21.662], [-12.143, 0.478, 21.662], [-15.856, 4.765, 21.662], [-15.237, 2.264, 21.662], [-14.619, -0.237, 21.662], [-18.331, 4.051, 21.662], [-17.713, 1.55, 21.662], [-17.094, -0.951, 21.662], [-20.807, 3.336, 21.662], [-20.188, 0.835, 21.662], [-19.569, -1.666, 21.662], [-23.282, 2.622, 21.662], [-22.663, 0.121, 21.662], [-25.757, 1.907, 21.662]]}, "notes_on_the_results": {"warnings": ["The first layer's atoms have moved sideways against one another by 0.6 Å in rms, so that layer has turned or rearranged under the rest of the film, and the results are for that structure. In PET-MAD this placing takes 2.79 J/m² to part, against a median of 2.79 for all 16.", "Relaxed from where they part, the two sides would give 3.52 J/m². The work to part is less, since a side lies lower when it's relaxed as it was first made."]}, "run_times": ["search of a film's placings with PET-MAD (156 atoms): 172 s on 16 vCPUs (Intel Xeon).", "r²SCAN+rVV10 relaxation of a slab, 5 runs (60 to 156 atoms): 65 to 1,126 s each on 16 vCPUs (Intel Xeon)."]}